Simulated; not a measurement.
{"formula": "HgCd3Br8", "space_group": "R-3m", "property": "Bader charges", "method": {"name": "r²SCAN+rVV10, with Bader's analysis of the density", "program": "our DFT code", "known_error": "In our tests on over 100 crystals, our DFT code's and VASP's mean charges of an element differed by 0.01 e in the median, and by about 0.3 e at most, in perchlorates, where our DFT code's match a calculation with all the electrons."}, "notes": ["Sites are numbered by element in the order of the structure's list, and are given only where an element's atoms differ by 0.05 e or more.", "A Bader charge is not an oxidation state: in a salt it's usually smaller, and in an alloy it also counts how the atoms share the space.", "Our own script averages the atoms' charges, and gives any maximum of the density on a bond between two like atoms of a non-metal or metalloid to those atoms.", "The values leave out spin–orbit coupling.", "The remaining notes are on the crystal's structure and ground state.", "The gap of a halide in r²SCAN+rVV10 is typically 25 to 35% too narrow, by our tests."], "structure": {"cell": {"a": 7.99, "c": 18.865}, "sites": [["Hg", "3a", 0, 0, 0], ["Cd", "9e", 0.5, 0, 0], ["Br", "6c", 0, 0, 0.2504], ["Br", "18h", 0.1645, 0.8355, 0.5832]], "relaxed_in": "r²SCAN+rVV10", "starting_structure": "a calculated one from the Alexandria database"}, "values": {"mean_charges_e": {"Hg": 0.77, "Cd": 1.08, "Br": -0.5}, "charges_of_unlike_sites_e": {"Br1": -0.54, "Br2": -0.49}, "mean_basin_volumes_Å3": {"Hg": 20.7, "Cd": 16.9, "Br": 34.4}}, "ground_state": {"method": "r²SCAN+rVV10", "program": "our DFT code", "energy_above_hull_meV_per_atom": 6, "magnetic_order": "none"}, "notes_on_the_results": {"notes": ["The remaining notes are on the crystal's structure and ground state.", "The crystal's relaxation began in space group C2/m with 12 atoms in the primitive cell, and ended within 0.03 Å of the higher symmetry of space group R-3m."]}, "run_times": {"this_property": ["Our DFT code, r²SCAN+rVV10 single point with Bader charges (12 atoms, 5×5×5 k-mesh): 18 s on 16 vCPUs (Intel Xeon)."]}}